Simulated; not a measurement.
{"formula": "TiGeO4", "space_group": "I-4m2", "property": "elastic stiffness", "method": {"name": "r²SCAN, from the stresses under strains of about 1% with the atoms relaxed, at 0 K", "program": "dft", "known_error": "In our tests of r²SCAN on semiconductors and insulators without moments, the bulk modulus was typically 6% from the measured one (167 crystals), and the shear modulus 4%, mostly too high (57)."}, "notes": ["The constants are the independent ones, in Voigt's notation, with x along a and y in the plane of a and b.", "The first three moduli are a polycrystal's, as Hill's means of Reuss's and Voigt's bounds, and they give the sound speeds and the Debye temperature. The hydrostatic bulk modulus is a single crystal's, in the limit of zero pressure. The minimum conductivity is Cahill's estimate of what vibrations alone would carry in the same solid fully disordered, at high temperature, and isn't the crystal's.", "An elastically stable crystal can still have unstable vibrations.", "The remaining notes are on the crystal's structure and ground state.", "The gap in r²SCAN is typically 20 to 30% too narrow, by our tests."], "structure": {"cell": {"a": 3.702, "c": 9.611}, "sites": [["Ti", "2a", 0, 0, 0], ["Ge", "2c", 0, 0.5, 0.25], ["O", "4e", 0, 0, 0.2089], ["O", "4f", 0, 0.5, 0.0539]], "relaxed_in": "r²SCAN", "starting_structure": "a calculated one from the Alexandria database"}, "values": {"bulk_modulus_GPa": 204, "shear_modulus_GPa": 76.4, "young_modulus_GPa": 204, "poisson_ratio": 0.33, "elastically_stable": true, "elastic_constants_GPa": {"C11": 367, "C12": 121, "C13": 152, "C33": 264, "C44": 65.7, "C66": 71.7}, "density_g_per_cm3": 4.65, "hydrostatic_bulk_modulus_GPa": 203, "bulk_modulus_bounds_GPa": [203, 206], "shear_modulus_bounds_GPa": [74.1, 78.8], "universal_anisotropy_index": 0.33, "bulk_over_shear_modulus": 2.67, "young_moduli_along_x_y_z_GPa": [275, 275, 169], "linear_compressibilities_along_x_y_z_per_TPa": [1.35, 1.35, 2.23], "longitudinal_sound_speed_km_per_s": 8.11, "transverse_sound_speed_km_per_s": 4.05, "mean_sound_speed_km_per_s": 4.55, "debye_temperature_K": 609, "minimum_lattice_thermal_conductivity_W_per_m_K": 1.8}, "ground_state": {"method": "r²SCAN", "program": "dft", "energy_above_hull_meV_per_atom": 57, "magnetic_order": "none"}, "run_times": {"this_property": ["r²SCAN relaxation in a fixed cell for the elastic constants, 5 runs (6 atoms, 256 k-points): from 6 s (1 step) to 20 s (4 steps) on 4 vCPUs (AMD EPYC), summing to 72 s."]}}